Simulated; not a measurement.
{"material": "monolayer PtTe₂ on HfN(100)", "family": "contacts to monolayer semiconductors", "design": {"channel": "1T-PtTe2", "contact": "HfN", "face": null}, "system": "monolayer PtTe₂ on HfN(100)", "channel": "PtTe₂", "contact": "HfN", "contact_structure": "rock salt", "contact_face": "(100)", "method": "One unstrained sheet on a slab of the contact, relaxed in r²SCAN+rVV10 by our DFT code, with 0.1 eV of Gaussian smearing, from a structure that the learned potential PET-MAD had chosen and relaxed. The free sheet's HSE06 band edges, with spin–orbit shifts from r²SCAN in VASP, are placed by the electrostatic potential at the sheet's innermost atoms. The values are the cells' weighted mean.", "check_against_measurements": {"summary": "Against published spectra of 18 monolayers on clean conductors (such as those of Bruix et al.), hole barriers were 0.20 eV off (root mean square, and 0.64 at worst), and the change from one channel to another 0.13 eV off, while three monolayer transistors' electron barriers (Xing et al. and Liu et al.) were 0.16 to 0.63 eV under the calculated ones. The change from one contact to another is much less sure: in those spectra it was 0.23 eV off, no better than predicting no change (0.20), and in devices, mostly of thicker flakes that were calculated as one sheet, it was 0.34 eV off against 0.42, a gain that rests on one laboratory's series, with only 5 of 14 large calculated changes measured at half their size or more. One more measured contact gave no result, as its relaxation didn't settle. A later comparison, with one spectrum each of MoSSe, WSSe, PtTe₂, phosphorene, arsenene and PbI₂ (such as that of Sakano et al.), was worse: their hole barriers were 0.38 eV off (0.73 for phosphorene), and a change of channel 0.41 eV, against 0.73 for predicting none. Beyond those, only the dichalcogenides of Mo and W, PtSe₂, InSe and GaSe were compared. The other properties, the metallic compounds and most of the other contacts weren't.", "properties": {"electron barrier": {"bar": "missed, with an error of 0.23 eV in a change of contact in spectra, against 0.20 for predicting no change, though it met the bar in devices and, over all the spectra, for a change of channel", "least_change_taken_as_resolved": "0.45 eV"}, "hole barrier": {"bar": "missed, with an error of 0.23 eV in a change of contact in spectra, against 0.20 for predicting no change, though it met the bar in devices and, over all the spectra, for a change of channel", "least_change_taken_as_resolved": "0.45 eV"}}, "failed": {"a barrier's change between two contacts, against spectra": "an error in a change of 0.23 eV, against a bar of 0.40 and 0.20 for predicting no change, though it beat that against devices"}}, "limits": "This is an ideal, clean and static contact to an undoped sheet, unlike a metal that is evaporated straight onto one. The free sheet's edges are moved rigidly, which leaves out the contact's screening of the gap and the mixing of their states. Barriers read from transistors can be far lower. Only pure Fe, Co and Ni have spin, and no charge density wave is looked for, though a contact's free top layer can relax into one. The sheet can shift one thin slab's work function by up to about 0.3 eV.", "caution": "Some of these results are doubtful; see the notes after them.", "definitions": "The electron barrier is the sheet's conduction edge less the Fermi level, and the hole barrier the Fermi level less its valence edge. The spacing is between the two facing planes of atoms. The work of separation parts the two without letting either relax.", "free_sheet": {"structure": "1T", "lattice_A": [3.959, 3.959], "ionisation_energy_eV": 4.578, "electron_affinity_eV": 3.926}, "values": {"electron_barrier_eV": 0.712, "hole_barrier_eV": -0.061, "work_function_of_slab_underside_eV": 2.309, "vacuum_level_change_on_adding_sheet_eV": 2.203, "rigid_work_of_separation_J_per_m2": 1.563, "spacing_between_outer_planes_A": 2.904}, "cells": [{"contact_thickness": "4 planes", "contact_strains": [0.0429, -0.0069], "area_A2": 189.99, "weight": 0.5, "values": {"electron_barrier_eV": 0.74, "hole_barrier_eV": -0.088, "work_function_of_slab_underside_eV": 2.308, "vacuum_level_change_on_adding_sheet_eV": 2.22, "rigid_work_of_separation_J_per_m2": 1.621, "spacing_between_outer_planes_A": 2.896}, "largest_force_eV_per_A": 0.027, "structure_from_learned_potential": {"cell_A": [[-11.876, -6.856, 0.0], [3.959, -13.713, 0.0], [0.0, 0.0, 26.749]], "symbols": ["Te", "Pt", "Te", "Te", "Pt", "Te", "Te", "Pt", "Te", "Te", "Pt", "Te", "Te", "Pt", "Te", "Te", "Pt", "Te", "Te", "Pt", "Te", "Te", "Pt", "Te", "Te", "Pt", "Te", "Te", "Pt", "Te", "Te", "Pt", "Te", "Te", "Pt", "Te", "Te", "Pt", "Te", "Te", "Pt", "Te", "Hf", "Hf", "Hf", "Hf", "Hf", "Hf", "Hf", "Hf", "Hf", "Hf", "Hf", "Hf", "Hf", "Hf", "Hf", "Hf", "Hf", "Hf", "N", "N", "N", "N", "N", "N", "N", "N", "N", "N", "N", "N", "N", "N", "N", "N", "N", "N", "Hf", "Hf", "Hf", "Hf", "Hf", "Hf", "Hf", "Hf", "Hf", "Hf", "Hf", "Hf", "Hf", "Hf", "Hf", "Hf", "Hf", "Hf", "N", "N", "N", "N", "N", "N", "N", "N", "N", "N", "N", "N", "N", "N", "N", "N", "N", "N", "Hf", "Hf", "Hf", "Hf", "Hf", "Hf", "Hf", "Hf", "Hf", "Hf", "Hf", "Hf", "Hf", "Hf", "Hf", "Hf", "Hf", "Hf", "N", "N", "N", "N", "N", "N", "N", "N", "N", "N", "N", "N", "N", "N", "N", "N", "N", "N", "Hf", "Hf", "Hf", "Hf", "Hf", "Hf", "Hf", "Hf", "Hf", "Hf", "Hf", "Hf", "Hf", "Hf", "Hf", "Hf", "Hf", "Hf", "N", "N", "N", "N", "N", "N", "N", "N", "N", "N", "N", "N", "N", "N", "N", "N", "N", "N"], "positions_A": [[-7.741, -24.88, 19.69], [-7.761, -22.576, 18.284], [-5.725, -23.573, 16.84], [-9.823, -21.485, 19.699], [-9.789, -19.232, 18.175], [-7.795, -20.383, 16.805], [-11.737, -18.013, 19.553], [-11.675, -15.77, 17.983], [-9.789, -17.115, 16.612], [-5.767, -21.456, 19.749], [-5.785, -19.23, 18.193], [-3.717, -20.364, 16.793], [-7.79, -18.018, 19.537], [-7.774, -15.8, 17.897], [-5.765, -17.118, 16.625], [-9.667, -14.62, 19.384], [-9.668, -12.214, 18.22], [-7.747, -13.164, 16.612], [-1.69, -21.422, 19.691], [-1.77, -19.193, 18.16], [0.372, -20.323, 16.73], [-3.786, -18.05, 19.577], [-3.863, -15.819, 18.064], [-1.774, -16.971, 16.638], [-5.897, -14.664, 19.449], [-5.789, -12.267, 18.251], [-4.022, -13.476, 16.7], [-7.717, -11.127, 19.746], [-7.69, -8.834, 18.306], [-5.72, -9.921, 16.824], [0.166, -18.053, 19.622], [0.11, -15.785, 18.196], [2.163, -16.798, 16.772], [-1.951, -14.66, 19.581], [-1.866, -12.35, 18.182], [0.014, -13.544, 16.764], [-3.751, -11.164, 19.681], [-3.707, -8.866, 18.223], [-1.884, -10.126, 16.685], [-1.629, -7.715, 19.523], [-1.736, -5.418, 18.172], [0.446, -6.422, 16.55], [-9.68, -9.184, 13.825], [-7.287, -6.854, 13.819], [-4.848, -4.555, 13.816], [-2.379, -2.306, 13.815], [0.02, 0.007, 13.82], [-7.482, -11.46, 13.825], [-5.107, -9.175, 13.815], [-2.704, -6.861, 13.815], [-0.234, -4.595, 13.816], [-7.69, -15.992, 13.793], [-5.227, -13.7, 13.822], [-2.841, -11.415, 13.811], [-0.471, -9.146, 13.802], [1.963, -6.846, 13.832], [-5.49, -18.257, 13.807], [-3.043, -15.994, 13.805], [-0.607, -13.707, 13.81], [1.774, -11.407, 13.806], [1.692, -13.702, 13.774], [-7.805, -18.279, 13.75], [-5.346, -15.944, 13.741], [-2.9, -13.712, 13.745], [-0.529, -11.427, 13.759], [-0.082, -2.295, 13.772], [-9.574, -6.844, 13.781], [-7.169, -4.575, 13.756], [-0.704, -15.964, 13.742], [-0.409, -6.904, 13.712], [-9.778, -11.446, 13.745], [-7.39, -9.16, 13.777], [-5.008, -6.861, 13.762], [-2.54, -4.59, 13.762], [1.857, -9.086, 13.739], [-7.578, -13.765, 13.699], [-5.159, -11.444, 13.764], [-2.798, -9.118, 13.746], [-0.11, -2.286, 11.533], [-9.567, -6.856, 11.533], [-7.148, -4.571, 11.533], [-0.77, -15.998, 11.533], [1.649, -13.713, 11.533], [-9.786, -11.428, 11.533], [-7.367, -9.142, 11.533], [-4.948, -6.856, 11.533], [-2.529, -4.571, 11.533], [1.869, -9.142, 11.533], [-7.587, -13.713, 11.533], [-5.168, -11.428, 11.533], [-2.749, -9.142, 11.533], [-0.33, -6.856, 11.533], [-7.807, -18.284, 11.533], [-5.388, -15.998, 11.533], [-2.969, -13.713, 11.533], [-0.55, -11.428, 11.533], [-0.66, -13.713, 11.654], [1.759, -11.428, 11.654], [-7.697, -15.998, 11.654], [-5.278, -13.713, 11.654], [-2.859, -11.428, 11.654], [-2.419, -2.286, 11.654], [0.0, 0.0, 11.654], [-5.498, -18.284, 11.654], [-3.079, -15.998, 11.654], [-2.639, -6.856, 11.654], [-0.22, -4.571, 11.654], [-9.677, -9.142, 11.654], [-7.257, -6.856, 11.654], [-4.838, -4.571, 11.654], [-0.44, -9.142, 11.654], [1.979, -6.856, 11.654], [-7.477, -11.428, 11.654], [-5.058, -9.142, 11.654], [-2.419, -2.286, 9.337], [0.0, 0.0, 9.337], [-5.498, -18.284, 9.337], [-3.079, -15.998, 9.337], [-0.66, -13.713, 9.337], [-0.22, -4.571, 9.337], [-9.677, -9.142, 9.337], [-7.257, -6.856, 9.337], [-4.838, -4.571, 9.337], [-0.44, -9.142, 9.337], [1.979, -6.856, 9.337], [-7.477, -11.428, 9.337], [-5.058, -9.142, 9.337], [-2.639, -6.856, 9.337], [1.759, -11.428, 9.337], [-7.697, -15.998, 9.337], [-5.278, -13.713, 9.337], [-2.859, -11.428, 9.337], [-2.969, -13.713, 9.265], [-0.55, -11.428, 9.265], [1.869, -9.142, 9.265], [-7.587, -13.713, 9.265], [-5.168, -11.428, 9.265], [-0.77, -15.998, 9.265], [1.649, -13.713, 9.265], [-7.807, -18.284, 9.265], [-5.388, -15.998, 9.265], [-4.948, -6.856, 9.265], [-2.529, -4.571, 9.265], [-0.11, -2.286, 9.265], [-9.567, -6.856, 9.265], [-7.148, -4.571, 9.265], [-2.749, -9.142, 9.265], [-0.33, -6.856, 9.265], [-9.786, -11.428, 9.265], [-7.367, -9.142, 9.265], [-0.77, -15.998, 7.167], [1.649, -13.713, 7.167], [-7.807, -18.284, 7.167], [-5.388, -15.998, 7.167], [-2.969, -13.713, 7.167], [-2.529, -4.571, 7.167], [-0.11, -2.286, 7.167], [-9.567, -6.856, 7.167], [-7.148, -4.571, 7.167], [-2.749, -9.142, 7.167], [-0.33, -6.856, 7.167], [-9.786, -11.428, 7.167], [-7.367, -9.142, 7.167], [-4.948, -6.856, 7.167], [-0.55, -11.428, 7.167], [1.869, -9.142, 7.167], [-7.587, -13.713, 7.167], [-5.168, -11.428, 7.167], [-5.278, -13.713, 7.0], [-2.859, -11.428, 7.0], [-0.44, -9.142, 7.0], [1.979, -6.856, 7.0], [-7.477, -11.428, 7.0], [-3.079, -15.998, 7.0], [-0.66, -13.713, 7.0], [1.759, -11.428, 7.0], [-7.697, -15.998, 7.0], [-7.257, -6.856, 7.0], [-4.838, -4.571, 7.0], [-2.419, -2.286, 7.0], [3.959, -13.713, 7.0], [-5.498, -18.284, 7.0], [-5.058, -9.142, 7.0], [-2.639, -6.856, 7.0], [-0.22, -4.571, 7.0], [-9.677, -9.142, 7.0]]}, "structure_after_dft": {"cell_A": [[-11.876, -6.856, 0.0], [3.959, -13.713, 0.0], [0.0, 0.0, 26.749]], "symbols": ["Te", "Pt", "Te", "Te", "Pt", "Te", "Te", "Pt", "Te", "Te", "Pt", "Te", "Te", "Pt", "Te", "Te", "Pt", "Te", "Te", "Pt", "Te", "Te", "Pt", "Te", "Te", "Pt", "Te", "Te", "Pt", "Te", "Te", "Pt", "Te", "Te", "Pt", "Te", "Te", "Pt", "Te", "Te", "Pt", "Te", "Hf", "Hf", "Hf", "Hf", "Hf", "Hf", "Hf", "Hf", "Hf", "Hf", "Hf", "Hf", "Hf", "Hf", "Hf", "Hf", "Hf", "Hf", "N", "N", "N", "N", "N", "N", "N", "N", "N", "N", "N", "N", "N", "N", "N", "N", "N", "N", "Hf", "Hf", "Hf", "Hf", "Hf", "Hf", "Hf", "Hf", "Hf", "Hf", "Hf", "Hf", "Hf", "Hf", "Hf", "Hf", "Hf", "Hf", "N", "N", "N", "N", "N", "N", "N", "N", "N", "N", "N", "N", "N", "N", "N", "N", "N", "N", "Hf", "Hf", "Hf", "Hf", "Hf", "Hf", "Hf", "Hf", "Hf", "Hf", "Hf", "Hf", "Hf", "Hf", "Hf", "Hf", "Hf", "Hf", "N", "N", "N", "N", "N", "N", "N", "N", "N", "N", "N", "N", "N", "N", "N", "N", "N", "N", "Hf", "Hf", "Hf", "Hf", "Hf", "Hf", "Hf", "Hf", "Hf", "Hf", "Hf", "Hf", "Hf", "Hf", "Hf", "Hf", "Hf", "Hf", "N", "N", "N", "N", "N", "N", "N", "N", "N", "N", "N", "N", "N", "N", "N", "N", "N", "N"], "positions_A": [[-7.757, -24.93, 19.61], [-7.769, -22.631, 18.218], [-5.754, -23.636, 16.768], [-9.842, -21.541, 19.615], [-9.801, -19.276, 18.131], [-7.813, -20.42, 16.778], [-11.769, -18.111, 19.524], [-11.678, -15.834, 18.009], [-9.791, -17.115, 16.647], [-5.775, -21.493, 19.645], [-5.797, -19.258, 18.13], [-3.762, -20.379, 16.749], [-7.801, -18.248, 19.618], [-7.801, -15.96, 17.968], [-5.803, -17.094, 16.635], [-9.636, -14.62, 19.32], [-9.681, -12.246, 18.116], [-7.761, -13.109, 16.41], [-1.717, -21.457, 19.576], [-1.824, -19.201, 18.095], [0.328, -20.298, 16.703], [-3.803, -18.036, 19.497], [-3.9, -15.812, 18.031], [-1.755, -16.98, 16.574], [-5.996, -14.654, 19.386], [-5.82, -12.277, 18.167], [-4.003, -13.466, 16.683], [-7.747, -11.174, 19.624], [-7.721, -8.884, 18.213], [-5.739, -9.95, 16.744], [0.064, -18.045, 19.575], [0.105, -15.812, 18.125], [2.158, -16.872, 16.739], [-1.966, -14.691, 19.493], [-1.868, -12.353, 18.102], [0.032, -13.556, 16.722], [-3.748, -11.184, 19.583], [-3.728, -8.887, 18.145], [-1.893, -10.106, 16.631], [-1.652, -7.769, 19.468], [-1.78, -5.449, 18.176], [0.391, -6.43, 16.488], [-9.682, -9.177, 13.819], [-7.276, -6.856, 13.805], [-4.843, -4.554, 13.819], [-2.392, -2.314, 13.812], [0.01, 0.001, 13.804], [-7.483, -11.436, 13.849], [-5.083, -9.164, 13.818], [-2.678, -6.855, 13.814], [-0.216, -4.595, 13.825], [-7.697, -15.988, 13.788], [-5.267, -13.701, 13.824], [-2.849, -11.416, 13.809], [-0.452, -9.127, 13.797], [1.988, -6.841, 13.85], [-5.495, -18.259, 13.805], [-3.06, -15.994, 13.792], [-0.631, -13.718, 13.801], [1.766, -11.405, 13.804], [1.684, -13.703, 13.74], [-7.812, -18.283, 13.735], [-5.348, -15.954, 13.716], [-2.916, -13.712, 13.714], [-0.546, -11.431, 13.735], [-0.085, -2.28, 13.746], [-9.581, -6.847, 13.745], [-7.16, -4.576, 13.73], [-0.706, -15.964, 13.714], [-0.395, -6.897, 13.669], [-9.783, -11.427, 13.705], [-7.392, -9.139, 13.748], [-4.999, -6.863, 13.726], [-2.522, -4.587, 13.729], [1.858, -9.102, 13.718], [-7.576, -13.762, 13.641], [-5.169, -11.44, 13.726], [-2.8, -9.121, 13.712], [-0.11, -2.286, 11.505], [-9.567, -6.856, 11.505], [-7.148, -4.571, 11.505], [-0.77, -15.998, 11.505], [1.649, -13.713, 11.505], [-9.786, -11.428, 11.505], [-7.367, -9.142, 11.505], [-4.948, -6.856, 11.505], [-2.529, -4.571, 11.505], [1.869, -9.142, 11.505], [-7.587, -13.713, 11.505], [-5.168, -11.428, 11.505], [-2.749, -9.142, 11.505], [-0.33, -6.856, 11.505], [-7.807, -18.284, 11.505], [-5.388, -15.998, 11.505], [-2.969, -13.713, 11.505], [-0.55, -11.428, 11.505], [-0.66, -13.713, 11.666], [1.759, -11.428, 11.666], [-7.697, -15.998, 11.666], [-5.278, -13.713, 11.666], [-2.859, -11.428, 11.666], [-2.419, -2.286, 11.666], [0.0, 0.0, 11.666], [-5.498, -18.284, 11.666], [-3.079, -15.998, 11.666], [-2.639, -6.856, 11.666], [-0.22, -4.571, 11.666], [-9.677, -9.142, 11.666], [-7.257, -6.856, 11.666], [-4.838, -4.571, 11.666], [-0.44, -9.142, 11.666], [1.979, -6.856, 11.666], [-7.477, -11.428, 11.666], [-5.058, -9.142, 11.666], [-2.419, -2.286, 9.365], [0.0, 0.0, 9.365], [-5.498, -18.284, 9.365], [-3.079, -15.998, 9.365], [-0.66, -13.713, 9.365], [-0.22, -4.571, 9.365], [-9.677, -9.142, 9.365], [-7.257, -6.856, 9.365], [-4.838, -4.571, 9.365], [-0.44, -9.142, 9.365], [1.979, -6.856, 9.365], [-7.477, -11.428, 9.365], [-5.058, -9.142, 9.365], [-2.639, -6.856, 9.365], [1.759, -11.428, 9.365], [-7.697, -15.998, 9.365], [-5.278, -13.713, 9.365], [-2.859, -11.428, 9.365], [-2.969, -13.713, 9.244], [-0.55, -11.428, 9.244], [1.869, -9.142, 9.244], [-7.587, -13.713, 9.244], [-5.168, -11.428, 9.244], [-0.77, -15.998, 9.244], [1.649, -13.713, 9.244], [-7.807, -18.284, 9.244], [-5.388, -15.998, 9.244], [-4.948, -6.856, 9.244], [-2.529, -4.571, 9.244], [-0.11, -2.286, 9.244], [-9.567, -6.856, 9.244], [-7.148, -4.571, 9.244], [-2.749, -9.142, 9.244], [-0.33, -6.856, 9.244], [-9.786, -11.428, 9.244], [-7.367, -9.142, 9.244], [-0.77, -15.998, 7.178], [1.649, -13.713, 7.178], [-7.807, -18.284, 7.178], [-5.388, -15.998, 7.178], [-2.969, -13.713, 7.178], [-2.529, -4.571, 7.178], [-0.11, -2.286, 7.178], [-9.567, -6.856, 7.178], [-7.148, -4.571, 7.178], [-2.749, -9.142, 7.178], [-0.33, -6.856, 7.178], [-9.786, -11.428, 7.178], [-7.367, -9.142, 7.178], [-4.948, -6.856, 7.178], [-0.55, -11.428, 7.178], [1.869, -9.142, 7.178], [-7.587, -13.713, 7.178], [-5.168, -11.428, 7.178], [-5.278, -13.713, 7.03], [-2.859, -11.428, 7.03], [-0.44, -9.142, 7.03], [1.979, -6.856, 7.03], [-7.477, -11.428, 7.03], [-3.079, -15.998, 7.03], [-0.66, -13.713, 7.03], [1.759, -11.428, 7.03], [-7.697, -15.998, 7.03], [-7.257, -6.856, 7.03], [-4.838, -4.571, 7.03], [-2.419, -2.286, 7.03], [3.959, -13.713, 7.03], [-5.498, -18.284, 7.03], [-5.058, -9.142, 7.03], [-2.639, -6.856, 7.03], [-0.22, -4.571, 7.03], [-9.677, -9.142, 7.03]]}}, {"contact_thickness": "5 planes", "contact_strains": [0.0429, -0.0069], "area_A2": 189.99, "weight": 0.5, "values": {"electron_barrier_eV": 0.685, "hole_barrier_eV": -0.034, "work_function_of_slab_underside_eV": 2.31, "vacuum_level_change_on_adding_sheet_eV": 2.186, "rigid_work_of_separation_J_per_m2": 1.506, "spacing_between_outer_planes_A": 2.911}, "largest_force_eV_per_A": 0.047, "structure_from_learned_potential": {"cell_A": [[-11.876, -6.856, 0.0], [3.959, -13.713, 0.0], [0.0, 0.0, 28.991]], "symbols": ["Te", "Pt", "Te", "Te", "Pt", "Te", "Te", "Pt", "Te", "Te", "Pt", "Te", "Te", "Pt", "Te", "Te", "Pt", "Te", "Te", "Pt", "Te", "Te", "Pt", "Te", "Te", "Pt", "Te", "Te", "Pt", "Te", "Te", "Pt", "Te", "Te", "Pt", "Te", "Te", "Pt", "Te", "Te", "Pt", "Te", "Hf", "Hf", "Hf", "Hf", "Hf", "Hf", "Hf", "Hf", "Hf", "Hf", "Hf", "Hf", "Hf", "Hf", "Hf", "Hf", "Hf", "Hf", "N", "N", "N", "N", "N", "N", "N", "N", "N", "N", "N", "N", "N", "N", "N", "N", "N", "N", "Hf", "Hf", "Hf", "Hf", "Hf", "Hf", "Hf", "Hf", "Hf", "Hf", "Hf", "Hf", "Hf", "Hf", "Hf", "Hf", "Hf", "Hf", "N", "N", "N", "N", "N", "N", "N", "N", "N", "N", "N", "N", "N", "N", "N", "N", "N", "N", "Hf", "Hf", "Hf", "Hf", "Hf", "Hf", "Hf", "Hf", "Hf", "Hf", "Hf", "Hf", "Hf", "Hf", "Hf", "Hf", "Hf", "Hf", "N", "N", "N", "N", "N", "N", "N", "N", "N", "N", "N", "N", "N", "N", "N", "N", "N", "N", "Hf", "Hf", "Hf", "Hf", "Hf", "Hf", "Hf", "Hf", "Hf", "Hf", "Hf", "Hf", "Hf", "Hf", "Hf", "Hf", "Hf", "Hf", "N", "N", "N", "N", "N", "N", "N", "N", "N", "N", "N", "N", "N", "N", "N", "N", "N", "N", "Hf", "Hf", "Hf", "Hf", "Hf", "Hf", "Hf", "Hf", "Hf", "Hf", "Hf", "Hf", "Hf", "Hf", "Hf", "Hf", "Hf", "Hf", "N", "N", "N", "N", "N", "N", "N", "N", "N", "N", "N", "N", "N", "N", "N", "N", "N", "N"], "positions_A": [[-11.884, -35.177, 21.875], [-11.976, -32.928, 20.403], [-9.801, -34.037, 18.935], [-14.007, -31.824, 21.843], [-14.096, -29.579, 20.377], [-12.0, -30.636, 18.941], [-16.16, -28.419, 21.734], [-16.047, -26.071, 20.446], [-14.226, -27.287, 18.989], [-10.062, -31.806, 21.909], [-10.104, -29.514, 20.505], [-8.063, -30.495, 19.067], [-12.181, -28.432, 21.908], [-12.125, -26.152, 20.443], [-10.171, -27.298, 19.053], [-14.028, -24.926, 21.874], [-13.954, -22.659, 20.387], [-12.118, -23.982, 18.93], [-6.084, -31.746, 21.97], [-6.082, -29.452, 20.549], [-4.058, -30.475, 19.087], [-8.136, -28.383, 21.991], [-8.135, -26.145, 20.453], [-6.101, -27.261, 19.059], [-10.13, -25.033, 21.876], [-10.079, -22.754, 20.221], [-8.149, -24.037, 18.888], [-11.879, -21.499, 21.71], [-11.958, -19.143, 20.45], [-9.93, -19.991, 18.736], [-4.064, -28.337, 21.979], [-4.118, -26.112, 20.428], [-2.012, -27.245, 19.016], [-6.132, -24.915, 21.796], [-6.184, -22.701, 20.2], [-4.102, -23.963, 18.87], [-8.17, -21.538, 21.627], [-8.087, -19.126, 20.47], [-6.32, -20.261, 18.857], [-6.069, -18.061, 21.954], [-6.023, -15.741, 20.53], [-4.136, -16.906, 19.005], [-9.652, -9.132, 16.057], [-7.192, -6.847, 16.071], [-4.821, -4.547, 16.07], [-2.432, -2.284, 16.055], [0.023, 0.018, 16.125], [-7.478, -11.403, 16.073], [-5.013, -9.148, 16.067], [-2.599, -6.849, 16.078], [-0.206, -4.543, 16.063], [-7.722, -16.039, 16.083], [-5.333, -13.716, 16.074], [-2.881, -11.429, 16.067], [-0.425, -9.178, 16.084], [1.972, -6.853, 16.083], [-5.483, -18.291, 16.067], [-3.13, -16.014, 16.067], [-0.717, -13.71, 16.089], [1.752, -11.451, 16.105], [1.595, -13.779, 15.943], [-7.795, -18.301, 16.004], [-5.431, -15.998, 16.022], [-3.046, -13.733, 16.002], [-0.555, -11.452, 16.018], [-0.095, -2.224, 16.008], [-9.499, -6.876, 15.972], [-7.128, -4.58, 16.027], [-0.805, -15.958, 16.007], [-0.312, -6.842, 16.043], [-9.802, -11.425, 16.013], [-7.304, -9.093, 16.001], [-4.884, -6.846, 16.023], [-2.516, -4.564, 16.014], [1.871, -9.161, 16.041], [-7.624, -13.706, 16.033], [-5.192, -11.442, 16.018], [-2.696, -9.128, 16.016], [-0.11, -2.286, 13.803], [-9.567, -6.856, 13.803], [-7.148, -4.571, 13.803], [-0.77, -15.998, 13.803], [1.649, -13.713, 13.803], [-9.786, -11.428, 13.803], [-7.367, -9.142, 13.803], [-4.948, -6.856, 13.803], [-2.529, -4.571, 13.803], [1.869, -9.142, 13.803], [-7.587, -13.713, 13.803], [-5.168, -11.428, 13.803], [-2.749, -9.142, 13.803], [-0.33, -6.856, 13.803], [-7.807, -18.284, 13.803], [-5.388, -15.998, 13.803], [-2.969, -13.713, 13.803], [-0.55, -11.428, 13.803], [-0.66, -13.713, 13.887], [1.759, -11.428, 13.887], [-7.697, -15.998, 13.887], [-5.278, -13.713, 13.887], [-2.859, -11.428, 13.887], [-2.419, -2.286, 13.887], [0.0, 0.0, 13.887], [-5.498, -18.284, 13.887], [-3.079, -15.998, 13.887], [-2.639, -6.856, 13.887], [-0.22, -4.571, 13.887], [-9.677, -9.142, 13.887], [-7.257, -6.856, 13.887], [-4.838, -4.571, 13.887], [-0.44, -9.142, 13.887], [1.979, -6.856, 13.887], [-7.477, -11.428, 13.887], [-5.058, -9.142, 13.887], [-2.419, -2.286, 11.567], [0.0, 0.0, 11.567], [-5.498, -18.284, 11.567], [-3.079, -15.998, 11.567], [-0.66, -13.713, 11.567], [-0.22, -4.571, 11.567], [-9.677, -9.142, 11.567], [-7.257, -6.856, 11.567], [-4.838, -4.571, 11.567], [-0.44, -9.142, 11.567], [1.979, -6.856, 11.567], [-7.477, -11.428, 11.567], [-5.058, -9.142, 11.567], [-2.639, -6.856, 11.567], [1.759, -11.428, 11.567], [-7.697, -15.998, 11.567], [-5.278, -13.713, 11.567], [-2.859, -11.428, 11.567], [-2.969, -13.713, 11.566], [-0.55, -11.428, 11.566], [1.869, -9.142, 11.566], [-7.587, -13.713, 11.566], [-5.168, -11.428, 11.566], [-0.77, -15.998, 11.566], [1.649, -13.713, 11.566], [-7.807, -18.284, 11.566], [-5.388, -15.998, 11.566], [-4.948, -6.856, 11.566], [-2.529, -4.571, 11.566], [-0.11, -2.286, 11.566], [-9.567, -6.856, 11.566], [-7.148, -4.571, 11.566], [-2.749, -9.142, 11.566], [-0.33, -6.856, 11.566], [-9.786, -11.428, 11.566], [-7.367, -9.142, 11.566], [-0.77, -15.998, 9.333], [1.649, -13.713, 9.333], [-7.807, -18.284, 9.333], [-5.388, -15.998, 9.333], [-2.969, -13.713, 9.333], [-2.529, -4.571, 9.333], [-0.11, -2.286, 9.333], [-9.567, -6.856, 9.333], [-7.148, -4.571, 9.333], [-2.749, -9.142, 9.333], [-0.33, -6.856, 9.333], [-9.786, -11.428, 9.333], [-7.367, -9.142, 9.333], [-4.948, -6.856, 9.333], [-0.55, -11.428, 9.333], [1.869, -9.142, 9.333], [-7.587, -13.713, 9.333], [-5.168, -11.428, 9.333], [-5.278, -13.713, 9.3], [-2.859, -11.428, 9.3], [-0.44, -9.142, 9.3], [1.979, -6.856, 9.3], [-7.477, -11.428, 9.3], [-3.079, -15.998, 9.3], [-0.66, -13.713, 9.3], [1.759, -11.428, 9.3], [-7.697, -15.998, 9.3], [-7.257, -6.856, 9.3], [-4.838, -4.571, 9.3], [-2.419, -2.286, 9.3], [3.959, -13.713, 9.3], [-5.498, -18.284, 9.3], [-5.058, -9.142, 9.3], [-2.639, -6.856, 9.3], [-0.22, -4.571, 9.3], [-9.677, -9.142, 9.3], [-3.079, -15.998, 7.18], [-0.66, -13.713, 7.18], [1.759, -11.428, 7.18], [-7.697, -15.998, 7.18], [-5.278, -13.713, 7.18], [-4.838, -4.571, 7.18], [-2.419, -2.286, 7.18], [0.0, 0.0, 7.18], [-5.498, -18.284, 7.18], [-5.058, -9.142, 7.18], [-2.639, -6.856, 7.18], [-0.22, -4.571, 7.18], [-9.677, -9.142, 7.18], [-7.257, -6.856, 7.18], [-2.859, -11.428, 7.18], [-0.44, -9.142, 7.18], [1.979, -6.856, 7.18], [-7.477, -11.428, 7.18], [-7.587, -13.713, 7.0], [-5.168, -11.428, 7.0], [-2.749, -9.142, 7.0], [-0.33, -6.856, 7.0], [-9.786, -11.428, 7.0], [-5.388, -15.998, 7.0], [-2.969, -13.713, 7.0], [-0.55, -11.428, 7.0], [1.869, -9.142, 7.0], [-9.567, -6.856, 7.0], [-7.148, -4.571, 7.0], [-0.77, -15.998, 7.0], [1.649, -13.713, 7.0], [-7.807, -18.284, 7.0], [-7.367, -9.142, 7.0], [-4.948, -6.856, 7.0], [-2.529, -4.571, 7.0], [-0.11, -2.286, 7.0]]}, "structure_after_dft": {"cell_A": [[-11.876, -6.856, 0.0], [3.959, -13.713, 0.0], [0.0, 0.0, 28.991]], "symbols": ["Te", "Pt", "Te", "Te", "Pt", "Te", "Te", "Pt", "Te", "Te", "Pt", "Te", "Te", "Pt", "Te", "Te", "Pt", "Te", "Te", "Pt", "Te", "Te", "Pt", "Te", "Te", "Pt", "Te", "Te", "Pt", "Te", "Te", "Pt", "Te", "Te", "Pt", "Te", "Te", "Pt", "Te", "Te", "Pt", "Te", "Hf", "Hf", "Hf", "Hf", "Hf", "Hf", "Hf", "Hf", "Hf", "Hf", "Hf", "Hf", "Hf", "Hf", "Hf", "Hf", "Hf", "Hf", "N", "N", "N", "N", "N", "N", "N", "N", "N", "N", "N", "N", "N", "N", "N", "N", "N", "N", "Hf", "Hf", "Hf", "Hf", "Hf", "Hf", "Hf", "Hf", "Hf", "Hf", "Hf", "Hf", "Hf", "Hf", "Hf", "Hf", "Hf", "Hf", "N", "N", "N", "N", "N", "N", "N", "N", "N", "N", "N", "N", "N", "N", "N", "N", "N", "N", "Hf", "Hf", "Hf", "Hf", "Hf", "Hf", "Hf", "Hf", "Hf", "Hf", "Hf", "Hf", "Hf", "Hf", "Hf", "Hf", "Hf", "Hf", "N", "N", "N", "N", "N", "N", "N", "N", "N", "N", "N", "N", "N", "N", "N", "N", "N", "N", "Hf", "Hf", "Hf", "Hf", "Hf", "Hf", "Hf", "Hf", "Hf", "Hf", "Hf", "Hf", "Hf", "Hf", "Hf", "Hf", "Hf", "Hf", "N", "N", "N", "N", "N", "N", "N", "N", "N", "N", "N", "N", "N", "N", "N", "N", "N", "N", "Hf", "Hf", "Hf", "Hf", "Hf", "Hf", "Hf", "Hf", "Hf", "Hf", "Hf", "Hf", "Hf", "Hf", "Hf", "Hf", "Hf", "Hf", "N", "N", "N", "N", "N", "N", "N", "N", "N", "N", "N", "N", "N", "N", "N", "N", "N", "N"], "positions_A": [[-11.91, -35.208, 21.808], [-12.016, -32.946, 20.382], [-9.849, -34.048, 18.929], [-14.05, -31.828, 21.787], [-14.116, -29.585, 20.358], [-12.024, -30.653, 18.942], [-16.209, -28.451, 21.7], [-16.051, -26.087, 20.451], [-14.223, -27.287, 18.998], [-10.116, -31.804, 21.868], [-10.123, -29.524, 20.452], [-8.105, -30.538, 19.032], [-12.196, -28.444, 21.849], [-12.138, -26.155, 20.381], [-10.177, -27.306, 19.024], [-14.006, -24.907, 21.825], [-13.976, -22.672, 20.345], [-12.141, -23.966, 18.918], [-6.1, -31.765, 21.892], [-6.103, -29.496, 20.467], [-4.073, -30.508, 19.024], [-8.142, -28.415, 21.898], [-8.136, -26.164, 20.394], [-6.12, -27.285, 19.019], [-10.153, -25.164, 21.876], [-10.103, -22.856, 20.221], [-8.164, -24.022, 18.888], [-11.853, -21.519, 21.652], [-11.99, -19.156, 20.42], [-9.994, -19.903, 18.683], [-4.092, -28.364, 21.876], [-4.138, -26.121, 20.364], [-2.047, -27.257, 18.997], [-6.129, -24.915, 21.721], [-6.222, -22.704, 20.178], [-4.09, -23.952, 18.843], [-8.256, -21.527, 21.57], [-8.111, -19.123, 20.404], [-6.33, -20.292, 18.849], [-6.093, -18.081, 21.887], [-6.05, -15.772, 20.466], [-4.184, -16.96, 18.963], [-9.671, -9.131, 16.008], [-7.198, -6.852, 16.047], [-4.818, -4.533, 16.038], [-2.424, -2.278, 16.009], [0.019, 0.006, 16.074], [-7.48, -11.393, 16.042], [-5.02, -9.165, 16.033], [-2.613, -6.858, 16.046], [-0.215, -4.536, 16.036], [-7.717, -16.039, 16.058], [-5.324, -13.711, 16.048], [-2.872, -11.428, 16.022], [-0.426, -9.184, 16.058], [1.972, -6.852, 16.046], [-5.491, -18.287, 16.04], [-3.116, -16.009, 16.035], [-0.705, -13.709, 16.061], [1.764, -11.451, 16.085], [1.61, -13.774, 15.929], [-7.797, -18.297, 16.001], [-5.429, -15.995, 16.011], [-3.028, -13.732, 15.991], [-0.548, -11.45, 16.01], [-0.096, -2.237, 16.004], [-9.514, -6.875, 15.965], [-7.141, -4.579, 16.019], [-0.8, -15.966, 16.003], [-0.318, -6.844, 16.027], [-9.795, -11.419, 16.019], [-7.312, -9.098, 15.998], [-4.901, -6.845, 16.016], [-2.524, -4.559, 16.025], [1.868, -9.153, 16.035], [-7.622, -13.705, 16.02], [-5.177, -11.44, 16.019], [-2.702, -9.129, 16.017], [-0.11, -2.286, 13.798], [-9.567, -6.856, 13.798], [-7.148, -4.571, 13.798], [-0.77, -15.998, 13.798], [1.649, -13.713, 13.798], [-9.786, -11.428, 13.798], [-7.367, -9.142, 13.798], [-4.948, -6.856, 13.798], [-2.529, -4.571, 13.798], [1.869, -9.142, 13.798], [-7.587, -13.713, 13.798], [-5.168, -11.428, 13.798], [-2.749, -9.142, 13.798], [-0.33, -6.856, 13.798], [-7.807, -18.284, 13.798], [-5.388, -15.998, 13.798], [-2.969, -13.713, 13.798], [-0.55, -11.428, 13.798], [-0.66, -13.713, 13.841], [1.759, -11.428, 13.841], [-7.697, -15.998, 13.841], [-5.278, -13.713, 13.841], [-2.859, -11.428, 13.841], [-2.419, -2.286, 13.841], [0.0, 0.0, 13.841], [-5.498, -18.284, 13.841], [-3.079, -15.998, 13.841], [-2.639, -6.856, 13.841], [-0.22, -4.571, 13.841], [-9.677, -9.142, 13.841], [-7.257, -6.856, 13.841], [-4.838, -4.571, 13.841], [-0.44, -9.142, 13.841], [1.979, -6.856, 13.841], [-7.477, -11.428, 13.841], [-5.058, -9.142, 13.841], [-2.419, -2.286, 11.548], [0.0, 0.0, 11.548], [-5.498, -18.284, 11.548], [-3.079, -15.998, 11.548], [-0.66, -13.713, 11.548], [-0.22, -4.571, 11.548], [-9.677, -9.142, 11.548], [-7.257, -6.856, 11.548], [-4.838, -4.571, 11.548], [-0.44, -9.142, 11.548], [1.979, -6.856, 11.548], [-7.477, -11.428, 11.548], [-5.058, -9.142, 11.548], [-2.639, -6.856, 11.548], [1.759, -11.428, 11.548], [-7.697, -15.998, 11.548], [-5.278, -13.713, 11.548], [-2.859, -11.428, 11.548], [-2.969, -13.713, 11.57], [-0.55, -11.428, 11.57], [1.869, -9.142, 11.57], [-7.587, -13.713, 11.57], [-5.168, -11.428, 11.57], [-0.77, -15.998, 11.57], [1.649, -13.713, 11.57], [-7.807, -18.284, 11.57], [-5.388, -15.998, 11.57], [-4.948, -6.856, 11.57], [-2.529, -4.571, 11.57], [-0.11, -2.286, 11.57], [-9.567, -6.856, 11.57], [-7.148, -4.571, 11.57], [-2.749, -9.142, 11.57], [-0.33, -6.856, 11.57], [-9.786, -11.428, 11.57], [-7.367, -9.142, 11.57], [-0.77, -15.998, 9.335], [1.649, -13.713, 9.335], [-7.807, -18.284, 9.335], [-5.388, -15.998, 9.335], [-2.969, -13.713, 9.335], [-2.529, -4.571, 9.335], [-0.11, -2.286, 9.335], [-9.567, -6.856, 9.335], [-7.148, -4.571, 9.335], [-2.749, -9.142, 9.335], [-0.33, -6.856, 9.335], [-9.786, -11.428, 9.335], [-7.367, -9.142, 9.335], [-4.948, -6.856, 9.335], [-0.55, -11.428, 9.335], [1.869, -9.142, 9.335], [-7.587, -13.713, 9.335], [-5.168, -11.428, 9.335], [-5.278, -13.713, 9.307], [-2.859, -11.428, 9.307], [-0.44, -9.142, 9.307], [1.979, -6.856, 9.307], [-7.477, -11.428, 9.307], [-3.079, -15.998, 9.307], [-0.66, -13.713, 9.307], [1.759, -11.428, 9.307], [-7.697, -15.998, 9.307], [-7.257, -6.856, 9.307], [-4.838, -4.571, 9.307], [-2.419, -2.286, 9.307], [3.959, -13.713, 9.307], [-5.498, -18.284, 9.307], [-5.058, -9.142, 9.307], [-2.639, -6.856, 9.307], [-0.22, -4.571, 9.307], [-9.677, -9.142, 9.307], [-3.079, -15.998, 7.189], [-0.66, -13.713, 7.189], [1.759, -11.428, 7.189], [-7.697, -15.998, 7.189], [-5.278, -13.713, 7.189], [-4.838, -4.571, 7.189], [-2.419, -2.286, 7.189], [0.0, 0.0, 7.189], [-5.498, -18.284, 7.189], [-5.058, -9.142, 7.189], [-2.639, -6.856, 7.189], [-0.22, -4.571, 7.189], [-9.677, -9.142, 7.189], [-7.257, -6.856, 7.189], [-2.859, -11.428, 7.189], [-0.44, -9.142, 7.189], [1.979, -6.856, 7.189], [-7.477, -11.428, 7.189], [-7.587, -13.713, 7.016], [-5.168, -11.428, 7.016], [-2.749, -9.142, 7.016], [-0.33, -6.856, 7.016], [-9.786, -11.428, 7.016], [-5.388, -15.998, 7.016], [-2.969, -13.713, 7.016], [-0.55, -11.428, 7.016], [1.869, -9.142, 7.016], [-9.567, -6.856, 7.016], [-7.148, -4.571, 7.016], [-0.77, -15.998, 7.016], [1.649, -13.713, 7.016], [-7.807, -18.284, 7.016], [-7.367, -9.142, 7.016], [-4.948, -6.856, 7.016], [-2.529, -4.571, 7.016], [-0.11, -2.286, 7.016]]}}], "notes_on_the_results": {"notes": ["a bond in the sheet has changed by over 10%, so the barriers only say where the free sheet's edges would lie"]}, "run_times": ["starting structure from the learned potential PET-MAD, 2 runs (186 to 222 atoms): 124 to 148 s each on 16 vCPUs (AMD EPYC).", "r²SCAN+rVV10 relaxation in our DFT code, 2 runs (186 to 222 atoms): 3,012 to 6,027 s each on 60 vCPUs (AMD EPYC).", "r²SCAN+rVV10 single point in our DFT code, 2 runs (186 to 222 atoms): 329 to 478 s each on 60 vCPUs (AMD EPYC).", "r²SCAN+rVV10 single points on the whole and its two parts in our DFT code, 2 runs (186 to 222 atoms): 657 to 978 s each on 60 vCPUs (AMD EPYC)."]}